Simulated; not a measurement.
{"formula": "Pb3ZrF10", "space_group": "Cmcm", "property": "refractive index and optical absorption", "method": {"name": "r²SCAN with spin–orbit coupling, by independent particles, with the shift that would give HSE06's gap without the coupling, and without excitons, local fields or phonons", "program": "dft", "known_error": "In our tests it missed 15 measured gaps of compounds of Tl, Pb or Bi by 0.4 eV on average, mostly too low, and eight refractive indices were 4% too high."}, "notes": ["Each transition is smeared by 0.1 eV, which limits how well an onset is placed.", "In our tests on five halides of Tl or Pb, HSE06's gap with the coupling was 0.4 to 1.0 eV narrower than the measured one.", "The remaining notes are on the crystal's structure and ground state.", "The gap of a halide in r²SCAN is typically 25 to 35% too narrow, by our tests.", "With spin–orbit coupling a gap in r²SCAN is usually too narrow, so it needn't be nearer the real one than the gap without."], "values": {"refractive_index_at_long_wavelengths": 1.8, "electronic_permittivity": 3.24, "refractive_index_at_589_nm": 1.83, "refractive_index_at_589_nm_by_polarisation": {"along a": 1.83, "along b": 1.82, "along c": 1.84}, "birefringence_at_long_wavelengths": 0.022, "birefringence_at_589_nm": 0.022, "abbe_number": 39, "onset_of_direct_absorption_at_1_per_μm_eV": 5.83, "onset_above_band_gap_eV": 0.09, "onset_of_direct_absorption_at_10_per_μm_eV": 6.0, "direct_absorption_at_589_nm_per_μm": 0, "efficiency_of_an_ideal_solar_cell_0.5_μm_thick_by_direct_absorption_percent": 0.0}, "structure": {"cell": {"a": 10.547, "b": 12.744, "c": 6.013}, "sites": [["Pb", "4c", 0, 0.1115, 0.25], ["Pb", "8g", 0.2151, 0.394, 0.25], ["Zr", "4c", 0, 0.6821, 0.25], ["F", "8e", 0.1363, 0, 0], ["F", "8f", 0, 0.3981, 0.0457], ["F", "8g", 0.167, 0.5899, 0.25], ["F", "16h", 0.121, 0.2256, 0.5394]], "relaxed_in": "r²SCAN", "starting_structure": "a measured one from the Crystallography Open Database"}, "ground_state": {"method": "r²SCAN", "program": "dft", "energy_above_hull_meV_per_atom": 0, "magnetic_order": "none"}, "notes_on_the_results": {"notes": ["Every transition is moved up by 0.93 eV, which without the coupling would make the least direct gap 6.26 eV, as in HSE06. The coupling narrows r²SCAN's least direct gap by 0.42 eV, to 4.90 eV, which the shift makes 5.83 eV. It narrows r²SCAN's band gap by 0.40 eV, and the same change turns the 6.14 eV in HSE06 into 5.74 eV.", "The polarisations' onsets lie close together: their spread, from where one reaches 1 per μm to where all do, is 0.01 eV.", "Up to 13 eV, the mean ε₂, smoothed, has peaks of 5.0 at 6.6 eV, 4.0 at 8.9 eV and 4.0 at 10.1 eV.", "Without the coupling, by the same functional and shift, absorption would reach 1 per μm at 6.26 eV, which is 0.12 eV above its band gap of 6.14 eV; the spread between polarisations would be 0.12 eV; the index at 589 nm would be 1.80; the Abbe number would be 44.2; a film's efficiency would be 0.0%."]}, "run_times": {"this_property": ["r²SCAN single point (28 atoms, 24 k-points): 16 s on 4 vCPUs (AMD EPYC).", "r²SCAN single point (28 atoms, 90 k-points): 12 s on 16 vCPUs (AMD EPYC).", "HSE06 single point with band energies (28 atoms, 3×3×3 k-mesh, bands at 6 k-points): 40 s on 16 vCPUs (AMD EPYC).", "r²SCAN+SOC single point with band energies (28 atoms, 24 k-points, with a search for the band edges over many further k-points): 26 s on 16 vCPUs (AMD EPYC).", "r²SCAN+SOC single point with independent-particle optics (28 atoms, 54 k-points, 1,458-point k-mesh for the optics, 192 empty bands): 1.9 h on 32 vCPUs (AMD EPYC).", "r²SCAN single point with independent-particle optics (28 atoms, 54 k-points, 1,458-point k-mesh for the optics, 96 empty bands): 6.2 min on 16 vCPUs (AMD EPYC).", "r²SCAN single point with independent-particle optics (28 atoms, 48 k-points, 96 empty bands): 27 min on 4 vCPUs (AMD EPYC).", "Together these used 65 vCPU-hours."]}}